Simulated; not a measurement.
{"material": "A free film of non-polar orthorhombic (Pbcn) ZrO2 with (001) faces, 6 layers of cations thick, at its crystal's own lattice, with 1 × (H2O taken up) on each face of the cell", "series": ["A free film of ZrO2 with faces that come from the fluorite cube's {100}, 6 layers of cations thick, at its crystal's own lattice, with 1 × (H2O taken up) on each face of the cell. What changes is the phase and its face.", "A free film of non-polar orthorhombic (Pbcn) ZrO2 with (001) faces, 6 layers of cations thick, at its crystal's own lattice, with both faces ended alike. What changes is the ending.", "A free film of a compound in the phase non-polar orthorhombic (Pbcn) with (001) faces, 6 layers of cations thick, at its crystal's own lattice, with 1 × (H2O taken up) on each face of the cell. What changes is the compound.", "A free film of non-polar orthorhombic (Pbcn) ZrO2 with (001) faces, 6 layers of cations thick, at its crystal's own lattice, with n × (H2O taken up) on each face of the cell. What changes is the number n."], "method": "Plane-wave PAW DFT in VASP 6.6.1, with static nuclei and a 600 eV cutoff, on a neutral periodic film of Zr12O26H4 with 14 Å of vacuum and a dipole correction. It was cut from the crystal's r²SCAN+rVV10 structure (indexed on a cell of 5.029, 5.615 and 5.183 Å at 90.0°, 90.0° and 90.0°), with a face of 5.029 × 5.615 Å at 90.0°. Energies are on a 2×2 k-mesh that is shifted off Γ. Levels are on a 2×2 one with Γ, which can miss a band's edge, and so are HSE06's energies, as differences from r²SCAN+rVV10's. One-shot HSE06 is HSE06's energy and levels on r²SCAN+rVV10's orbitals, without self-consistency. There is no vibrational energy, substrate or electrode. The learned potential PET-MAD, with an electrostatic term of ours, relaxed 453 arrangements of a face on 1 cut of the crystal, with the inside held, and then 70 whole films. It also relaxed 4 starts made from the forms that like films take at another thickness or strain, in a smaller cell or in a like compound. This film comes from such a start. With steps from PET-MAD, r²SCAN+rVV10 relaxed 4 structures, and this is the lowest that keeps the phase. The others ended +0.00, -0.30 and -0.74 eV from it. One that only DFT keeps may have little or no barrier against leaving its phase. No larger cell was searched, and no other phase unless this film or a like one fell into it. Every atom was free, with no symmetry. The other functionals' values are single points on that structure and on its crystal's. By our own marks, a film keeps its phase if at most a twentieth of its middle layers' bonds break, as few are new, and as vectors they lie within 0.35 Å of the crystal's on average. A bond that moves by over 1.2 Å counts as broken.", "known_errors": ["r²SCAN+rVV10's adsorption energies of water, with no vibrations, against 10 heats measured on oxides' powders: 39% off on average (our mark is 25%), and 10 are too large in size; the changes between them are 59% off (mark 50%), and 26 of 33 go the right way. This missed our marks.", "r²SCAN+rVV10's adsorption energies of water and ammonia, with no vibrations, against 6 from thermal desorption off single faces of TiO2 and MgO: 24% off on average (our mark is 25%), and 5 are too large in size; the changes between them are 40% off (mark 50%), and 6 of 6 go the right way. This met our marks.", "r²SCAN+rVV10's surface energies with water, against 7 measured on powders: 62% off on average (our mark is 25%), and 0 are too large in size; the changes between them are 92% off (mark 50%), and 13 of 17 go the right way. This missed our marks.", "The crystals' ionisation energies in HSE06, one-shot or self-consistent, against 9 from photoemission on oxides and GaN: 7% off on average (our mark is 10%), and 3 are too large in size; the changes between them are 71% off (mark 50%), and 24 of 27 go the right way. This missed our marks.", "A search with twice the effort, from another seed, found a lower form, by over 0.02 J/m², in 3 of 34 films with an ending or moved ions that keep their phase. The largest gain was 0.09 J/m², or 8% of their mean surface energy.", "The records give the forms so found, but a film with no such start may have missed as much.", "With hydrogen on the faces, the levels depend on which of several nearly tied arrangements is lowest. In 33 of our first 94 watered films with several forms, those within 0.1 eV of each other differed by over 0.5 eV in the vacuum's step, and by up to 1.9 eV, or 30% of an ionisation energy.", "In PBEsol, Quantum ESPRESSO's energies for each area differ from VASP's by 1.1% on average, in 82 of our bare films.", "On average over the 319 of our bare ZrO2 films that had both, one-shot HSE06 differs from self-consistent HSE06 by 0.2% in the energy for each area, +0.05 eV (+0.6%) in the ionisation energy and +0.12 eV (+2.4%) in the gap."], "doubts": ["Some of these results are doubtful; see the notes after them."], "thickness_at_the_crystal's_density_nm": 1.55, "r²SCAN+rVV10_phase": "Of the 36 bonds that its middle has as cut, it has broken 0, and it has made 0 new. As vectors they lie 0.07 Å from the crystal's. The coordination there is 5.8. So it keeps its phase. It is only metastable, as another film that was found lies 0.74 eV a cell (62 meV per cation) lower in r²SCAN+rVV10, at the same lattice. Of the 36 bonds that that one's middle has as cut, it has broken 0, and it has made 4 new. As vectors they lie 0.35 Å from the crystal's. The coordination there is 6.4. So it has left its phase, as it was cut. Of the compound's crystals that we calculated, each turned and strained to fit, the nearest to its middle is monoclinic (P2₁/c), with the atoms a root-mean-square 0.20 Å off, and the next is non-polar orthorhombic (Pbcn), at 0.27 Å. That is no close fit.", "energies": {"about": "The film's energy over that of its crystal and the gases, for the area of its two faces, so it's their mean. The cell takes up 2 H2O, as free molecules at 0 K.", "surface_energy_J_per_m2": {"r²SCAN+rVV10": 0.889, "r²SCAN": 0.741, "PBEsol": 0.666, "LDA": 0.669, "one-shot HSE06": 0.684, "HSE06": 0.681, "spread_as_percent_of_the_main_value": 25}, "the_compound's_usual_phase": "monoclinic (P2₁/c)", "the_film's_energy_over_that_phase's_crystal_and_the_gases_meV_per_cation": {"r²SCAN+rVV10": 403.5, "r²SCAN": 343.6, "PBEsol": 355.2, "LDA": 394.5, "one-shot HSE06": 309.5, "HSE06": 312.3}, "its_own_crystal's_part_of_that_meV_per_cation": {"r²SCAN+rVV10": 142.5, "r²SCAN": 125.9, "PBEsol": 159.5, "LDA": 198.1, "one-shot HSE06": 108.6, "HSE06": 112.1}, "coverage": "3.54 × (H2O taken up) per nm²", "energy_of_the_change_from_the_bare_film_eV": {"for": "each (H2O taken up)", "r²SCAN+rVV10": -1.469, "r²SCAN": -1.406, "PBEsol": -1.185, "LDA": -1.459, "one-shot HSE06": -1.474, "HSE06": -1.452, "methods_agree_on_the_sign": "yes"}}, "r²SCAN+rVV10_stress": {"about": "The film's stress beyond its crystal's, as the mean of its two faces. It's positive where a face would shrink, and x is along the cell's first axis.", "surface_stress_N_per_m": {"xx": 0.74, "yy": -2.22, "xy": -0.78}}, "levels_eV": {"the_top's_vacuum_over_the_bottom's": {"r²SCAN+rVV10": 0.0, "r²SCAN": 0.0, "PBEsol": 0.0, "LDA": 0.0, "HSE06": 0.0}, "about_the_edges": "Against the vacuum beside each face. The film's own edges are its last filled and first empty levels, wherever in the film they lie. The crystal's edges are those of the bulk, placed by the mean potential at the middle layers' cations, so they leave out surface states and confinement.", "the_film's_own_edges": {"r²SCAN+rVV10": {"top": {"ionisation_energy": 6.43, "electron_affinity": 1.89}, "bottom": {"ionisation_energy": 6.43, "electron_affinity": 1.89}, "gap": 4.54}, "one-shot HSE06": {"top": {"ionisation_energy": 7.18, "electron_affinity": 1.45}, "bottom": {"ionisation_energy": 7.18, "electron_affinity": 1.45}, "gap": 5.73}, "HSE06": {"top": {"ionisation_energy": 7.2, "electron_affinity": 1.56}, "bottom": {"ionisation_energy": 7.2, "electron_affinity": 1.56}, "gap": 5.64}}, "the_crystal's_edges": {"r²SCAN+rVV10": {"top": {"ionisation_energy": 6.49, "electron_affinity": 1.51}, "bottom": {"ionisation_energy": 6.49, "electron_affinity": 1.51}, "gap": 4.98}, "one-shot HSE06": {"top": {"ionisation_energy": 7.23, "electron_affinity": 1.0}, "bottom": {"ionisation_energy": 7.23, "electron_affinity": 1.0}, "gap": 6.23}, "HSE06": {"top": {"ionisation_energy": 7.25, "electron_affinity": 1.12}, "bottom": {"ionisation_energy": 7.25, "electron_affinity": 1.11}, "gap": 6.14}}}, "r²SCAN+rVV10_structure": {"about": "Coordinations are Hoppe's effective ones, with their weighted bond lengths. An anion's charge is Bader's, with its hydrogens'. A face's anions are those down to 1.2 Å under its outer layer of cations.", "space_group_within_0.05_A": "P-1", "its_cut_leaves_two_like_faces": true, "the_crystal": {"coordination": 5.7, "bond_A": 2.096, "bader_charge_e": 2.69, "anions": ["8 O on 3 cations at 2.11 Å, -1.34 e"]}, "layers_of_cations_from_the_top": {"coordination": [5.2, 5.8, 5.8, 5.8, 5.8, 5.2], "bond_A": [2.068, 2.093, 2.098, 2.098, 2.093, 2.068], "bader_charge_e": [2.67, 2.68, 2.69, 2.69, 2.68, 2.67]}, "spacings_between_them_A": [2.647, 2.582, 2.624, 2.582, 2.647], "their_changes_from_the_crystal's_percent": [2.1, -0.4, 1.2, -0.4, 2.1], "each_face's_anions_and_any_foreign_ones_inside": {"top": ["1 O on 2 cations at 1.97 Å, -1.26 e", "2 O on 3 cations at 2.13 Å, -1.36 e", "1 OH on 1 cation at 2.05 Å, -0.69 e", "1 OH on 2 cations at 2.14 Å, -0.69 e"], "bottom": ["1 O on 2 cations at 1.97 Å, -1.26 e", "2 O on 3 cations at 2.13 Å, -1.36 e", "1 OH on 1 cation at 2.05 Å, -0.69 e", "1 OH on 2 cations at 2.14 Å, -0.70 e"]}, "cell_A": [[5.029, 0.0, 0.0], [0.0, 5.615, 0.0], [0.0, 0.0, 32.4]], "fractional_positions": {"H": "0.7968 0.8514 0.7839; 0.4535 0.9671 0.7433; 0.5459 0.0328 0.2567; 0.2029 0.1492 0.2161", "O": "0.7511 0.8703 0.7554; 0.3106 0.0658 0.7302; 0.2274 0.5766 0.7265; 0.8001 0.1434 0.6774; 0.7088 0.6325 0.6741; 0.2061 0.8953 0.6482; 0.2903 0.3934 0.6452; 0.7345 0.4203 0.5913; 0.7602 0.9220 0.5908; 0.2258 0.0993 0.5694; 0.2741 0.6027 0.5683; 0.7758 0.1027 0.5109; 0.7238 0.6024 0.5106; 0.2757 0.3974 0.4894; 0.2237 0.8971 0.4891; 0.7253 0.3971 0.4317; 0.7737 0.9005 0.4306; 0.2392 0.0779 0.4092; 0.2650 0.5796 0.4087; 0.7091 0.6065 0.3548; 0.7932 0.1046 0.3518; 0.2906 0.3675 0.3259; 0.1993 0.8565 0.3226; 0.7719 0.4233 0.2735; 0.6888 0.9341 0.2697; 0.2484 0.1297 0.2446", "Zr": "0.9985 0.8348 0.7054; 0.4704 0.3553 0.6983; 0.9881 0.1910 0.6209; 0.4922 0.7073 0.6194; 0.5013 0.3094 0.5410; 0.9968 0.8095 0.5400; 0.0027 0.1903 0.4600; 0.4982 0.6904 0.4590; 0.5071 0.2926 0.3806; 0.0112 0.8088 0.3791; 0.5289 0.6446 0.3016; 0.0009 0.1651 0.2946"}}, "notes_on_the_results": {"doubts": ["ZrO2's free Pbcn crystal isn't quite a minimum in r²SCAN+rVV10. ", "Any faces with which it leaves its phase are passed over, so its faces needn't be those that it has at other thicknesses.", "No barrier towards the lower film was calculated, so this one may only rest on a shoulder on the way there.", "The bare film leaves this phase, so the energy of the change from it includes that, and is only rough. "]}, "run_times": ["a crystal's r²SCAN+rVV10 relaxation in VASP, with steps from PET-MAD, 10 runs (12 to 24 atoms): 274 to 1,537 s each on 16 vCPUs (AMD EPYC, Intel Xeon).", "a search of the faces with the learned potential PET-MAD, 5 runs (36 to 42 atoms): 174 to 339 s each on 16 vCPUs (AMD EPYC, Intel Xeon).", "a film's r²SCAN+rVV10 relaxation in VASP, with steps from PET-MAD, 14 runs (36 to 42 atoms): 510 to 2,219 s each on 16 vCPUs (AMD EPYC, Intel Xeon).", "relaxations with the learned potential PET-MAD, 3 runs (36 to 42 atoms): 40 to 57 s each on 8 vCPUs (AMD EPYC).", "a film's single points in VASP, in r²SCAN+rVV10, r²SCAN, PBEsol and the LDA, with Bader's charges by critic2, 2 runs (36 to 42 atoms): 415 to 591 s each on 16 vCPUs (Intel Xeon).", "a film's one-shot HSE06 single point in VASP, after one in r²SCAN+rVV10, 2 runs (36 to 42 atoms): 470 to 515 s each on 16 vCPUs (AMD EPYC, Intel Xeon).", "a film's HSE06 single point in VASP, after one in r²SCAN+rVV10, 2 runs (36 to 42 atoms): 1,574 to 2,496 s each on 32 vCPUs (AMD EPYC, Intel Xeon).", "a crystal's single points in VASP, in r²SCAN+rVV10, r²SCAN, PBEsol and the LDA, with Bader's charges by critic2 (12 atoms): 153 s on 8 vCPUs (AMD EPYC).", "a crystal's one-shot HSE06 single point in VASP, after one in r²SCAN+rVV10, 3 runs (12 atoms): 97 to 199 s each on 8 vCPUs (AMD EPYC).", "a crystal's HSE06 single point in VASP, after one in r²SCAN+rVV10 (12 atoms): 698 s on 16 vCPUs (AMD EPYC).", "a crystal's single points in VASP, in r²SCAN+rVV10, r²SCAN, PBEsol and the LDA, with Bader's charges by critic2, 2 runs (12 atoms): 179 to 256 s each on 16 vCPUs (AMD EPYC).", "a crystal's HSE06 single point in VASP, after one in r²SCAN+rVV10, 2 runs (12 atoms): 838 to 1,148 s each on 32 vCPUs (AMD EPYC).", "a molecule's r²SCAN+rVV10 relaxation in VASP, and its single points in the other functionals (3 atoms): 457 s on 16 vCPUs (AMD EPYC).", "a crystal's r²SCAN+rVV10 relaxation in VASP, with steps from PET-MAD, 2 runs (12 atoms): 330 to 446 s each on 8 vCPUs (Intel Xeon)."]}